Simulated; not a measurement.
{"formula": "Mg2V2O7", "space_group": "C2/m", "property": "relaxed structure and formation energy", "method": {"name": "r²SCAN", "program": "dft", "known_error": "On oxides and halides in our tests, it missed measured formation enthalpies by 0.07 eV per atom and volumes by 1% on average. Its competing phases and elements may have used any of our builds. Put on one zero, their energies agreed within 0.13 meV per atom in nine of ten, but about one magnetic run in fifty ended in another state."}, "notes": ["A learned potential took the relaxation's first steps, and DFT finished it. No distortion of lower symmetry was looked for, except any that an order of spins or orbitals brings, so the crystal may be unstable against one.", "The hull is built from a list of measured and predicted phases of these elements, in the same method. Most of those were relaxed by a learned potential and then loosely by DFT, which in a few left the potential's cell as it was.", "In our tests the cohesive energies of 22 transition metals missed by 0.4 eV per atom on average, and a compound carries its elements' errors in proportion.", "A label such as O1 counts that element's sites, in the structure's order.", "The formation energy is relative to hcp Mg, bcc V and O₂ molecules.", "In our tests on thirteen oxides of pentavalent V, the gap in r²SCAN was from 13% narrower than the measured one to 30% wider, and more often wider."], "caution": "Some of these results are doubtful; see the notes after them.", "values": {"formation_energy_eV_per_atom": -2.768, "energy_above_hull_meV_per_atom": 14, "cohesive_energy_eV_per_atom": 5.74, "band_gap_eV": 2.86, "gap_is_direct": false, "least_direct_gap_eV": 3.03, "density_g_per_cm3": 3.29, "volume_Å3_per_atom": 12.04, "magnetic_order": "none", "dimensions_of_bonding": 3, "is_polar": false, "nearest_neighbours_Å": {"V–O": 1.69, "Mg–O": 2.05}, "neighbours": {"Mg": "6 O (2 at 2.05, 2 at 2.09 and 2 at 2.19 Å)", "V": "5 O (2 at 1.69, 2 at 1.75 and 1 at 2.35 Å)", "O1": "2 V at 1.75 Å (180° apart)", "O2": "2 V at 1.75 and 2.35 Å and 2 Mg at 2.09 Å", "O3": "1 V at 1.69 Å and 2 Mg at 2.05 and 2.19 Å"}, "shortest_distances_of_other_pairs_Å": {"Mg–Mg": 3.19, "V–V": 3.19, "Mg–V": 3.22}, "lowest_mixture_of_other_formulas": [{"formula": "Mg3V2O8", "space_group": "Cmce", "share_of_atoms": 0.591, "formation_energy_eV_per_atom": -2.839, "structure_is_from": "the Materials Project"}, {"formula": "MgV2O6", "space_group": "C2/c", "share_of_atoms": 0.409, "formation_energy_eV_per_atom": -2.676, "structure_is_by_analogy": true}], "energy_above_that_mixture_meV_per_atom": 4}, "measured": ["Measured on Mg2V2O7 (phase not stated): density 3.1 g/cm³ (298 K).", "Measured on Mg2V2O7 (triclinic, P-1): density 3.26 g/cm³ (calculated from X-ray cell).", "Measured on Mg2V2O7 (triclinic, P-1): density 3.1 g/cm³.", "Measured on Mg2V2O7 (phase not stated): formation enthalpy -2834.5 kJ/mol (298 K).", "Measured on Mg2V2O7 (triclinic, P-1): formation enthalpy -2835.9 kJ/mol (298 K).", "Measured on Mg2V2O7 (phase not stated): formation enthalpy -2836 kJ/mol (298 K).", "Measured on Mg2V2O7 (P-1): volume 12.13 Å³/atom (diffraction)."], "structure": {"cell": {"a": 6.379, "b": 8.611, "c": 4.94, "beta": 102.49}, "sites": [["Mg", "4g", 0, 0.315, 0], ["V", "4i", 0.2449, 0, 0.3963], ["O", "2c", 0, 0, 0.5], ["O", "4i", 0.4184, 0, 0.7222], ["O", "8j", 0.2302, 0.165, 0.2063]], "relaxed_in": "r²SCAN", "before_relaxation": {"source": "a calculated one from the Alexandria database", "space_group": "C2/m", "cell": {"a": 6.351, "b": 8.804, "c": 5.048, "beta": 101.68}, "sites": [["Mg", "4g", 0, 0.3157, 0], ["V", "4i", 0.2499, 0, 0.3901], ["O", "2c", 0, 0, 0.5], ["O", "4i", 0.424, 0, 0.7212], ["O", "8j", 0.227, 0.1651, 0.2013]]}}, "notes_on_the_results": {"notes": ["Through its 6 O, Mg shares edges with 3 Mg and 2 V, and corners with 4 V. Through its 5 O, V shares edges with 2 Mg and 1 V, and corners with 4 Mg and 1 V (V–O–V 180°).", "The crystal lies 14 meV per atom above another structure of this formula, a measured one (COD 9009746) in space group P2_1/c. That structure has a formation energy of −2.782 eV per atom and 11.7 Å³ per atom, and is listed with 44 atoms in its primitive cell. On its own mesh of k-points, that structure's gap is 3.6 eV in r²SCAN.", "The MgV₂O₆ in the mixture lies 13 meV per atom below a measured form, which is in space group C2/m (COD 1522587).", "No moments survive from a start with parallel spins.", "The band gap is indirect, from Γ to the zone-boundary point k = (0.5, 0.5, 0). The least direct gap lies at a point near k = (0.48, 0.05, 0.07). Here k is in the reciprocal axes of the conventional cell."]}, "run_times": {"relaxation_and_ground_state": ["The learned potential PET-OMat, first guess at the structure, which DFT may not use (11 atoms): 14 s on 4 vCPUs (AMD EPYC).", "r²SCAN single point, 2 runs (11 atoms): 13 s (80 k-points, spin-polarised) and 14 s (288 k-points) on 4 vCPUs (AMD EPYC).", "r²SCAN relaxation (11 atoms, 80 k-points, 7 steps): 13 s on 4 vCPUs (AMD EPYC).", "r²SCAN single point with band energies (11 atoms, 80 k-points, bands at 149 k-points): 10 s on 16 vCPUs (AMD EPYC).", "r²SCAN single point with band energies, 2 runs (11 atoms, 80 k-points): 9 s (bands at 17 k-points) and 11 s (bands at 58 k-points) on 4 vCPUs (AMD EPYC).", "Together these used 7.6 vCPU-minutes."]}}